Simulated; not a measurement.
{"formula": "Sr2YTaO6", "space_group": "P2_1/c", "property": "the electronic and static permittivities, Born charges and optical vibrations at Γ", "method": {"name": "the dielectric response, starting from the crystal as relaxed in RPBE", "program": "our DFT code", "run_in": "RPBE", "as_run": ["Our DFT code calculated the response to a field and the vibrations at Γ by perturbation theory in RPBE, for the relaxed crystal."], "by_quantity": ["birefringence: RPBE, of the electrons alone, at long wavelengths; in size", "refractive index: RPBE, of the electrons alone, at long wavelengths"], "in_general": "Perturbation theory gives the electronic permittivity and, except in most magnets, the Born charges. Where it can't take the ground state's functional, another stands in. Harmonic vibrations give the ions' part. Against measurements, r²SCAN's electronic permittivity was typically 5% off (HSE06's 2%), at worst 31% high or 66% low, and the top frequency 3%. Across 120 crystals, r²SCAN's static permittivity was typically 4% off below 20, and 21% above. Our DFT code gives the electrons' response and force constants. A repeat uses VASP. Our own scripts take slopes where runs give only forces or Berry phases, impose symmetry and sum rules, find the modes, and apply Gonze and Lee's formulas."}, "notes": ["Our DFT code calculated the response to a field and the vibrations at Γ by perturbation theory in RPBE, for the relaxed crystal."], "structure": {"cell": {"a": 5.895, "b": 5.977, "c": 10.225, "beta": 124.99}, "sites": [["Sr", "4e", 0.258, 0.0347, 0.7495], ["Y", "2a", 0, 0, 0], ["Ta", "2d", 0.5, 0, 0.5], ["O", "4e", 0.1859, 0.0237, 0.2658], ["O", "4e", 0.2689, 0.699, 0.0404], ["O", "4e", 0.3482, 0.2279, 0.0447]], "relaxed_in": "RPBE", "starting_structure": "a measured one from the Crystallography Open Database"}, "values": {"electronic_permittivity": 4.31, "static_permittivity": 36.3, "refractive_index": 2.075, "birefringence": 0.01, "lowest_optical_vibration_at_Γ_in_cm⁻¹": 81, "highest_vibration_at_Γ_without_the_longitudinal_shift_in_cm⁻¹": 748, "highest_vibration_at_Γ_with_the_longitudinal_shift_in_cm⁻¹": 748}, "notes_on_the_results": {"notes": ["Electronic permittivity ε∞, with the ions held: 4.31 along b, and from 4.28 to 4.32 in the plane of a and c, with a mean of 4.31. Well below the gap and above the vibrations, the mean gives a refractive index of 2.075, and the birefringence is 0.010.", "Born charges in e, as means over directions: Sr +2.51, Y +4.54, Ta +6.60, O1 −2.69 (principal values −4.41, −1.95 and −1.72), O2 −2.69 (principal values −4.42, −1.88 and −1.77), O3 −2.69 (principal values −4.45, −1.85 and −1.78).", "Static permittivity, with the ions free and the cell held: 35.7 along b, and from 32.9 to 40.4 in the plane of a and c, with a mean of 36.3. Of the 32.0 that the ions add to the mean, 4.36 comes from the vibration at 183 cm⁻¹ (kinetic energy 54% Y, 33% O and 11% Ta), 3.69 from that at 180 cm⁻¹ (46% Y, 36% O and 13% Ta) and 2.68 from that at 90 cm⁻¹ (47% Ta, 29% O, 12% Sr and 11% Y). The lowest vibration that adds 0.1 or more is at 82 cm⁻¹ (81% Sr), and adds 1.05. The polar vibrations' mean frequency, weighted by what each adds and taken over inverse squares, is 141 cm⁻¹.", "Optical vibrations at Γ, without the longitudinal shift, run from 81 to 748 cm⁻¹, and number 57. The lowest one's kinetic energy is 43% Sr, 38% Ta and 13% O, and the highest one's 100% O. With the field that a long polar wave brings, the polar vibrations reach 652 cm⁻¹ at most, so the highest frequency is still the 748 of one that isn't polar."]}, "run_times": {"this_calculation": ["Our DFT code, RPBE DFPT Γ-point phonons, permittivity and Born charges with their ground state (20 atoms, 36 k-points, further k-points of its own for the field's response): 31 s on 16 vCPUs (AMD EPYC)."]}}